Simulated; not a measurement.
{"formula": "Fe5Al2", "space_group": "R-3m", "property": "magnetic ground state among collinear orders", "method": {"name": "r²SCAN", "program": "dft", "known_error": "On metals of V to Ni other than oxides and halides in our tests, it told rightly whether a magnet has a net moment or is an antiferromagnet in 82 of 96, made strong magnets' net moments 14% too large on average, and gave moments to 13 of 22 that have no magnetic order. Its competing phases and elements may have used one too. Put on one zero, their energies agreed within 0.13 meV per atom in nine of ten, but about one magnetic run in fifty ended in another state."}, "notes": ["The moments are spins alone, and a site's is that within a sphere whose radius is about 0.4 of its atom's shortest bond.", "A label such as Fe1 counts that element's sites, in the structure's order.", "Moments that are too large can reverse the polarisation's sign, as they do in iron.", "r²SCAN puts the magnetic metals Cr, Fe and Co too low in energy beside many of their compounds, so one that has been made can seem unstable, most of all where that element is among its competing phases.", "In our tests r²SCAN made most magnetic metals' net moments too large, a few by over half. A weak moment can be several times too large, and even a large one may not be real."], "caution": "Some of these results are doubtful; see the notes after them.", "structure": {"cell": {"a": 4.098, "c": 17.592}, "sites": [["Fe", "3a", 0, 0, 0], ["Fe", "6c", 0, 0, 0.1472], ["Fe", "6c", 0, 0, 0.285], ["Al", "6c", 0, 0, 0.4249]], "relaxed_in": "r²SCAN", "starting_structure": "a guess, made by putting other elements into another crystal's structure, and relaxing or resizing it with learned potentials"}, "values": {"magnetic_order": "ferromagnetic", "kind_of_order_is_decided_in_this_method": true, "net_moment_μB_per_formula_unit": 12.13, "magnetisation_T": 1.66, "site_moments_μB": {"Fe1": 2.68, "Fe2": 2.57, "Fe3": 2.56, "Al": -0.1}, "spin_polarisation_at_fermi_level_percent": -53, "list_of_orders": [{"order": "parallel spins", "energy_meV_per_magnetic_atom": 0}, {"order": "spins opposed in none of the Fe2–Fe3 pairs at 2.42 Å, 1/3 of the Fe2–Fe2 pairs at 2.46 Å, 1/3 of the Fe1–Fe3 pairs at 2.51 Å and 1/3 of the Fe3–Fe3 pairs at 2.92 Å", "energy_meV_per_magnetic_atom": 126}, {"order": "spins opposed in none of the Fe2–Fe3 pairs at 2.42 Å, 1/3 of the Fe2–Fe2 pairs at 2.46 Å, 1/3 of the Fe1–Fe3 pairs at 2.51 Å and 2/3 of the Fe3–Fe3 pairs at 2.92 Å", "energy_meV_per_magnetic_atom": 142}, {"order": "spins opposed in all of the Fe2–Fe3 pairs at 2.42 Å, none of the Fe2–Fe2 pairs at 2.46 Å, none of the Fe1–Fe3 pairs at 2.51 Å and none of the Fe3–Fe3 pairs at 2.92 Å", "energy_meV_per_magnetic_atom": 219}]}, "ground_state": {"method": "r²SCAN", "program": "dft", "energy_above_hull_meV_per_atom": 17}, "notes_on_the_results": {"notes": ["By their coarse meshes of k-points, the list's energies can be several meV off.", "The polarisation is averaged over about 0.1 eV, and is negative since it favours the minority spin.", "This is the lowest state found from 20 collinear starts. The list's distances and energies, per Fe, are from rougher runs with fewer k-points, on the structure relaxed from parallel spins. With the two compared states relaxed and with the full k-points, the best other state of short period lies 127 meV per Fe higher. An order that turns over less often, as with two layers up and two down, lies closer to parallel spins, at +109 meV per Fe with the full k-points, but isn't counted as the best other state. The list leaves out further states, from +238 up."]}}